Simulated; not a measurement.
{"formula": "LaCoRuP2", "space_group": "I-4m2", "property": "relaxed structure and formation energy", "method": {"name": "r²SCAN", "program": "dft", "known_error": "On compounds other than oxides and halides in our tests, it missed measured formation enthalpies by 0.06 eV per atom and volumes by 1.6% on average. Its competing phases and elements may have used any of our builds. Put on one zero, their energies agreed within 0.13 meV per atom in nine of ten, but about one magnetic run in fifty ended in another state."}, "notes": ["A learned potential took the relaxation's first steps, and DFT finished it. No distortion of lower symmetry was looked for, except any that an order of spins or orbitals brings, so the crystal may be unstable against one.", "The hull is built from a list of measured and predicted phases of these elements, in the same method. Most of those were relaxed by a learned potential and then loosely by DFT, which in a few left the potential's cell as it was.", "In our tests the cohesive energies of 22 transition metals missed by 0.4 eV per atom on average, and a compound carries its elements' errors in proportion.", "The states at the Fermi level are averaged over about 0.1 eV.", "Our list of phases has no other structure of this formula, so none was compared.", "r²SCAN puts the magnetic metals Cr, Fe and Co too low in energy beside many of their compounds, so one that has been made can seem unstable, most of all where that element is among its competing phases. In our tests, the formation energies of CoSb, Co₂P, Zr₂Co, HfCo₂, FeGe, FeSi and Cr₃Si lay about 0.1 to 0.2 eV per atom above measured ones, but those of Pt's alloys with Cr or Fe (CrPt₃, FePt, FePt₃ and Fe₃Pt) lay about as far below."], "structure": {"cell": {"a": 3.832, "c": 11.528}, "sites": [["La", "2a", 0, 0, 0], ["Co", "2c", 0, 0.5, 0.25], ["Ru", "2d", 0, 0.5, 0.75], ["P", "4e", 0, 0, 0.3546]], "relaxed_in": "r²SCAN", "before_relaxation": {"source": "a calculated one from the Alexandria database", "space_group": "I-4m2", "cell": {"a": 3.86, "c": 11.422}, "sites": [["La", "2a", 0, 0, 0], ["Co", "2c", 0, 0.5, 0.25], ["Ru", "2d", 0, 0.5, 0.75], ["P", "4e", 0, 0, 0.357]]}}, "values": {"formation_energy_eV_per_atom": -1.062, "energy_above_hull_meV_per_atom": 20, "cohesive_energy_eV_per_atom": 5.41, "band_gap_eV": 0.0, "states_at_fermi_level_per_eV_per_atom": 0.37, "unenhanced_sommerfeld_coefficient_mJ_per_K2_per_mol_of_atoms": 0.88, "density_g_per_cm3": 7.08, "volume_Å3_per_atom": 16.93, "magnetic_order": "none", "dimensions_of_bonding": 3, "is_polar": false, "nearest_neighbours_Å": {"Co–P": 2.26, "Ru–P": 2.26, "La–P": 3.19}, "neighbours": {"La": "8 P at 3.19 Å, 4 Co at 3.46 Å, 4 Ru at 3.46 Å and 4 La at 3.83 Å [LaP₈ cube]", "Co": "4 P at 2.26 Å, 4 Ru at 2.71 Å and 4 La at 3.46 Å [CoP₄ tetrahedron, angles 106 to 116°]", "Ru": "4 P at 2.26 Å, 4 Co at 2.71 Å and 4 La at 3.46 Å [RuP₄ tetrahedron, angles 106 to 116°]", "P": "2 Co at 2.26 Å, 2 Ru at 2.26 Å and 4 La at 3.19 Å"}, "shortest_distances_of_other_pairs_Å": {"Co–Co": 3.83, "Ru–Ru": 3.83}, "lowest_mixture_of_other_formulas": [{"formula": "LaCo2P2", "space_group": "I4/mmm", "share_of_atoms": 0.5, "formation_energy_eV_per_atom": -1.01, "structure_is_from": "the Materials Project"}, {"formula": "LaRu2P2", "space_group": "I4/mmm", "share_of_atoms": 0.5, "formation_energy_eV_per_atom": -1.155, "structure_is_from": "the Materials Project"}], "energy_above_that_mixture_meV_per_atom": 20}, "notes_on_the_results": {"notes": ["Through its 8 P, La shares faces with 4 La, edges with 4 La, 4 Co and 4 Ru, and corners with 8 Co and 8 Ru. Through its 4 P, Co shares edges with 4 La and 4 Ru, and corners with 8 La and 4 Co (Co–P–Co 116°). Through its 4 P, Ru shares edges with 4 La and 4 Co, and corners with 8 La and 4 Ru (Ru–P–Ru 116°).", "The formation energy is relative to double hcp La, ferromagnetic fcc Co (lower in r²SCAN than its usual form), hcp Ru and black P (measured enthalpies usually start from red P or else from white P, which lies higher).", "No lower state came from starting with parallel or opposed spins."]}, "run_times": {"relaxation_and_ground_state": ["The learned potential PET-OMat, first guess at the structure, which DFT may not use (5 atoms): 8 s on 4 vCPUs (AMD EPYC).", "r²SCAN single point, 10 runs: from 7 s (5 atoms, 392 k-points, light settings) to 29 s (10 atoms, 200 k-points, spin-polarised, light settings) on 4 vCPUs (AMD EPYC), summing to 2.2 min.", "r²SCAN single point (10 atoms, 288 k-points, spin-polarised, light settings): 18 s on 16 vCPUs (AMD EPYC).", "r²SCAN relaxation (5 atoms, 512 k-points, 6 steps): 12 s on 4 vCPUs (AMD EPYC).", "r²SCAN single point with band energies (5 atoms, 512 k-points, bands at 210 k-points): 17 s on 4 vCPUs (AMD EPYC).", "Together these used 16 vCPU-minutes."]}}